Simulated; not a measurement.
{"formula": "Nd2AuP3", "space_group": "Pnma", "property": "Bader charges", "method": {"name": "r²SCAN, with Bader's analysis of the density", "program": "our DFT code", "known_error": "In our tests on ten compounds of lanthanides with 4f in the core, our DFT code's charge on the lanthanide was 0.03 to 0.08 e higher than VASP's, and no other element's differed by more."}, "notes": ["Sites are numbered by element in the order of the structure's list, and are given only where an element's atoms differ by 0.05 e or more.", "A Bader charge is not an oxidation state: in a salt it's usually smaller, and in an alloy it also counts how the atoms share the space.", "Our own script averages the atoms' charges, and gives any maximum of the density on a bond between two like atoms of a non-metal or metalloid to those atoms.", "Electrons between the atoms, as in an electride, count as an atom's unless the density has a maximum there.", "The values leave out spin–orbit coupling.", "The remaining notes are on the crystal's structure and ground state.", "A measured crystal that otherwise matches it is reported with a distortion to a lower symmetry, which the calculated one lacks.", "Nd is calculated as trivalent, with its 4f electrons held in the core, so their moment and levels are left out. Its PAW file is pslibrary's, regenerated with an added f projector that was set by agreement with VASP.", "The ground state's values with spin–orbit coupling are our DFT code's without it, plus the changes that VASP finds in r²SCAN, since our DFT code can't add it with our PAW files that hold 4f electrons in the core."], "values": {"mean_charges_e": {"Nd": 1.72, "Au": -0.49, "P": -0.98}, "charges_of_unlike_sites_e": {"Nd1": 1.69, "Nd2": 1.75, "P1": -1.13, "P2": -0.8, "P3": -1.02}, "mean_basin_volumes_Å3": {"Nd": 19.4, "Au": 22.7, "P": 23.5}}, "structure": {"cell": {"a": 7.736, "b": 4.186, "c": 16.295}, "sites": [["Nd", "4c", 0.0938, 0.25, 0.2049], ["Nd", "4c", 0.234, 0.25, 0.4787], ["Au", "4c", 0.4988, 0.25, 0.8544], ["P", "4c", 0.0365, 0.25, 0.9052], ["P", "4c", 0.2024, 0.25, 0.7963], ["P", "4c", 0.3846, 0.25, 0.0903]], "relaxed_in": "r²SCAN", "starting_structure": "a measured one from the Crystallography Open Database"}, "ground_state": {"method": "r²SCAN", "program": "our DFT code", "energy_above_hull_meV_per_atom": 54, "magnetic_order_without_4f_moments": "none"}, "notes_on_the_results": {"notes": ["The remaining notes are on the crystal's structure and ground state.", "The crystal's relaxation began in space group P2_1/c with 24 atoms in the primitive cell, and ended within 0.03 Å of the higher symmetry of space group Pnma."]}, "run_times": {"this_property": ["Our DFT code, r²SCAN single point with Bader charges (24 atoms, 180 k-points): 34 s on 16 vCPUs (AMD EPYC)."]}}